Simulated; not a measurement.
{"formula": "Ca2VO4Cl", "space_group": "Pbcm", "property": "point defect", "of": {"defect": "V on Ca's site", "site": ["Ca", "4d", 0.3603, 0.528, 0.25]}, "method": {"name": "r²SCAN supercell at one k-point, searched from several starting structures in PBEsol, relaxed in VASP, given its energies by single points in our DFT code, corrected for its size, and set against HSE06's band edges", "program": "VASP 6.6.1 for the supercells' structures, with our DFT code for their energies, our DFT code for the band edges and the permittivity, and pydefect 0.10.1 for the correction", "known_error": "This sort of defect wasn't checked systematically, but donors' levels deeper than 0.1 eV were 0.4 eV from measured ones on average, and anion vacancies' 0.6 eV; formation energies were 0.5 eV off for Schottky and Frenkel pairs, nearly all in halides, and a like calculation of neutral oxygen vacancies was 0.8 eV off. All those tests but the oxygen vacancies' had VASP's energies for the supercells, and not our DFT code's. The cells weren't relaxed again in our DFT code, which would usually change the energies only slightly. A capture's relaxation and emission peak are more sensitive to that."}, "notes": ["Where V has a partly filled d or f shell, its levels are less sure, since r²SCAN misplaces such a shell.", "The remaining notes are on the crystal's structure and ground state.", "In our tests on thirteen oxides of pentavalent V, the gap in r²SCAN was from 13% narrower than the measured one to 30% wider, and more often wider."], "values": {"host_band_gap_eV": 4.93, "stable_charges": [3, 2, 1, 0, -1], "transition_levels": [{"charges": "+3/+2", "above_valence_band_eV": 0.42, "below_conduction_band_eV": 4.51}, {"charges": "+2/+1", "above_valence_band_eV": 1.41, "below_conduction_band_eV": 3.52}, {"charges": "+1/0", "above_valence_band_eV": 2.91, "below_conduction_band_eV": 2.02}, {"charges": "0/-1", "above_valence_band_eV": 4.36, "below_conduction_band_eV": 0.57}], "formation_energy_with_fermi_level_at_valence_band_top_eV": {"+3": -2.85, "+2": -2.43, "+1": -1.02, "0": 1.89, "-1": 6.25}, "formation_energy_with_fermi_level_in_mid_gap_eV": 1.44, "growth_for_these_energies": {"favours_the_defect": "most", "chemical_potentials_from_elements_at_0_K_eV": {"V": -2.19, "Ca": -4.33}, "in_equilibrium_with": ["solid CaCl₂ from the Materials Project", "solid V₂O₃ from the Materials Project", "solid V₃O₅ from the Materials Project"]}, "opposite_growth": {"chemical_potentials_from_elements_at_0_K_eV": {"V": -8.09, "Ca": -5.34}, "in_equilibrium_with": ["O₂ gas at 1000 K and 1 bar", "solid CaO from the Materials Project", "solid Ca₄OCl₆ from the Materials Project"], "adds_to_formation_energy_eV": 4.89}, "unpaired_electrons": {"+3": 0, "+2": 1, "+1": 2, "0": 3, "-1": 4}, "capture_of_a_carrier": {"charge_before": 0, "captures": "hole", "zero_phonon_line_eV": 2.91, "relaxation_energy_eV": null, "mean_phonon_energy_meV": null, "huang_rhys_factor": null, "classical_barrier_to_nonradiative_capture_eV": null, "emission_peak_if_radiative_eV": null, "emission_width_at_300_K_eV": null}}, "structure": {"cell": {"a": 6.291, "b": 7.13, "c": 11.036}, "sites": [["Ca", "4c", 0.1207, 0.25, 0], ["Ca", "4d", 0.3603, 0.528, 0.25], ["V", "4c", 0.6258, 0.25, 0], ["O", "8e", 0.2107, 0.5651, 0.0286], ["O", "8e", 0.464, 0.231, 0.624], ["Cl", "4d", 0.0146, 0.808, 0.25]], "relaxed_in": "r²SCAN", "starting_structure": "a measured one from the Crystallography Open Database"}, "ground_state": {"method": "r²SCAN", "program": "our DFT code", "energy_above_hull_meV_per_atom": 0, "magnetic_order": "none"}, "notes_on_the_results": {"notes": ["Charges from +3 to −1 were calculated, in a supercell of 64 atoms whose images lie 9.5 Å apart. There, at one mean-value k-point, away from Γ, VASP relaxed 30 defect structures with PBEsol, and then, with r²SCAN, the best at each charge that the defect held. A relaxation stops, often at its first step in the second functional, once it is predicted to gain under 4 meV more in the first or 8 meV in the second, and that gain is counted. One that runs out of steps may have up to 50 meV left. The size correction (after Kumagai and Oba) uses a static permittivity of 8.7 to 11.1 by axis. Of two sites it is on the one that is lowest at a charge of +3, by 0.08 eV in PBEsol. Its other charges were started only there, and on another site its levels may differ.", "Aligned by the mean electrostatic potential, HSE06's valence-band top lies 0.56 eV below r²SCAN's, and its conduction-band bottom 0.55 eV above r²SCAN's, whose gap is 3.82 eV with the supercell's settings. Unless it is said below, a deep level stays put while those edges move, so its depth changes by that edge's shift.", "The formation energies and levels are from single points in our DFT code with r²SCAN, at the same k-point, on the structures that VASP relaxed: the perfect cell's and the defect's at charges of +3, +2, +1, 0 and −1. The elements' energies are our DFT code's too, as the chemical potentials are. The structures, the spins, the orbitals that decide which states count and the relaxation that follows a capture are VASP's. So are r²SCAN's own gap and band edges above, and the energy by which the perfect crystal traps a carrier, which therefore compares only roughly with the energies here.", "At a charge of +3, it has 4 O at 1.81 to 1.90 Å and 2 Cl at 2.34 to 2.84 Å, where Ca had 6 O at 2.40 to 2.63 Å and 2 Cl at 2.83 to 2.95 Å (of which 2 O are now 3.12 Å away), and lies 0.3 Å off the site. At a charge of +2, with one unpaired electron and 87% of the atoms' spin on one V, it has 4 O at 1.85 to 2.00 Å and 2 Cl at 2.36 to 2.55 Å, where Ca had 6 O at 2.40 to 2.63 Å and 2 Cl at 2.83 to 2.95 Å (of which 2 O are now 3.50 Å away and 1 Cl is now 4.02 Å away), and lies 0.8 Å off the site, and one Cl atom has moved 1.3 Å towards the defect's site. At a charge of +1, with two unpaired electrons and 92% of the atoms' spin on one V, it has 4 O at 1.99 Å and 1 Cl at 2.49 Å, where Ca had 6 O at 2.40 to 2.63 Å and 2 Cl at 2.83 to 2.95 Å (of which 2 O are now 3.37 Å away and 1 Cl is now 3.69 Å away), and lies 0.7 Å off the site, and one Cl atom has moved 0.9 Å towards the defect's site. At a charge of 0, with three unpaired electrons and 87% of the atoms' spin on one V, it has 4 O at 2.06 to 2.14 Å and 1 Cl at 2.62 Å, where Ca had 6 O at 2.40 to 2.63 Å and 2 Cl at 2.83 to 2.95 Å (of which 2 O are now 3.28 Å away and 1 Cl is now 3.55 Å away), and lies 0.6 Å off the site. At a charge of −1, with four unpaired electrons and 69% of the atoms' spin on one V, it has 3 O at 1.99 to 2.16 Å and 1 Cl at 2.43 Å, where Ca had 6 O at 2.40 to 2.63 Å and 2 Cl at 2.83 to 2.95 Å (of which 3 O are now 2.88 to 3.21 Å away and 1 Cl is now 3.20 Å away), and lies 0.7 Å off the site.", "At a charge of 0 the defect can capture a hole from the valence-band top, which frees 2.91 eV. The energy that the atoms then give to phonons is too sensitive to the small forces that were left on the initial structure, so it isn't given, and nor is what follows from it. Any error in HSE06's gap passes into these energies. Transitions within V's own d or f shells weren't calculated. The hole is taken from its band's edge, though by this method it first traps itself in this crystal, by 0.81 eV, which would lower the zero-phonon line by as much.", "Cl₂ and O₂ are taken as no richer than at 1000 K and 1 bar, and all else is at 0 K. With the Fermi level less than 1.21 eV above the valence-band top its energy is below zero, so it would form until it had pushed the Fermi level back.", "The size correction reaches 1.5 eV, so the energy at a charge of +3 is less sure. The level (+3/+2) lies inside r²SCAN's own valence band, and would leave the gap if it moved with that edge to HSE06's. By this method, the last hole at a charge of +3 is bound hardly more deeply, if at all, than one that traps itself in the perfect crystal, which gains 0.81 eV with its self-interaction avoided. So it may belong or pass to the host, and that charge may not be stable. By this method, the last electron at a charge of −1 is bound hardly more deeply, if at all, than one that traps itself in the perfect crystal, which gains 1.01 eV with its self-interaction avoided. So it may belong or pass to the host, and that charge may not be stable. Only the nearest neighbours are listed, so longer bonds may be left out. In such a compound of V, HSE06's gap may be too wide as well as too narrow, and the levels' depths err with it. The edges' error also passes into the formation energies of charged states, and of those with a shallow or localised carrier."]}, "run_times": {"this_property": ["Our DFT code, r²SCAN single point (32 atoms, 24 k-points): 44 s on 4 vCPUs (Intel Xeon).", "Our DFT code, HSE06 single point with band energies (32 atoms, 12 k-points, bands at 1 k-point): 3.4 min on 16 vCPUs (Intel Xeon).", "Our DFT code, r²SCAN single point with band energies (32 atoms, 54 k-points, bands at 4 k-points): 11 s on 16 vCPUs (Intel Xeon).", "Our DFT code, r²SCAN DFPT Γ-point phonons, permittivity and Born charges with their ground state (32 atoms, 24 k-points, further k-points of its own for the field's response): 2.1 min on 16 vCPUs (Intel Xeon).", "pydefect, finite-size charge corrections, 31 runs: 2 to 3 s each on 4 vCPUs (AMD EPYC), summing to 71 s.", "Our DFT code, r²SCAN single point, 6 runs (64 atoms, 1 k-point): from 43 s (charged cell) to 1.7 min (spin-polarised, charged cell) on 4 vCPUs (Intel Xeon), summing to 6.0 min.", "Its runs, timed or not, include those on the perfect crystal, and any on an element, but not those behind its hull of competing phases."]}}